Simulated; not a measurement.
{"formula": "Na2Al2Si3O10·2H2O", "space_group": "Fdd2", "property": "piezoelectric response", "method": {"name": "r²SCAN, from the Berry phases and stresses of strained cells, the Born charges and the vibrations at Γ, at 0 K", "program": "dft", "known_error": "In our tests of r²SCAN on three crystals like wurtzite, d₃₃ was 2 to 20% from the measured one, and a soft crystal's coefficients, or those whose electrons' and atoms' parts largely cancel, can be much further off."}, "notes": ["The H nuclei's zero-point motion is left out, and can change the response greatly where a hydrogen bond is short or a group of atoms turns easily.", "The coefficients are the independent ones of one domain, in Voigt's notation, with x along a and y in the plane of a and b. e is for a held strain, and d for a free crystal. Both change sign in the inverted crystal.", "The remaining notes are on the crystal's structure and ground state.", "The gap in r²SCAN is typically 20 to 30% too narrow, by our tests."], "caution": "The crystal's structure or ground state is in some doubt; see the notes after the results.", "values": {"largest_longitudinal_e_C_per_m2": 0.27, "largest_longitudinal_d_pC_per_N": 5.0, "largest_shear_d_pC_per_N": 9.5, "size_of_hydrostatic_d_pC_per_N": 0.2, "largest_longitudinal_g_mV_m_per_N": 116, "largest_thickness_coupling_k2_percent": 2.0, "largest_shear_thickness_coupling_k2_percent": 6.1, "largest_clamped_film_e31f_C_per_m2": 0.34, "largest_harvesting_figure_GPa": 2.8, "e_C_per_m2": {"e15": 0.26, "e24": -0.13, "e31": 0.19, "e32": -0.15, "e33": -0.03}, "d_pC_per_N": {"d15": 9.4, "d24": -4.5, "d31": 3.7, "d32": -3.1, "d33": -0.4}, "elastic_constants_GPa": {"C11": 78.1, "C12": 28.4, "C13": 37.4, "C22": 79.8, "C23": 36.8, "C33": 142, "C44": 28.4, "C55": 27.6, "C66": 53.0}}, "structure": {"cell": {"a": 18.266, "b": 18.591, "c": 6.585}, "sites": [["Na", "16b", 0.0297, 0.2193, 0], ["Al", "16b", 0.0366, 0.4054, 0.2523], ["H", "16b", 0.051, 0.3562, 0.8309], ["H", "16b", 0.1026, 0.3118, 0.6875], ["Si", "8a", 0, 0, 0.3672], ["Si", "16b", 0.0975, 0.0382, 0.9944], ["O", "16b", 0.0225, 0.4308, 0.0002], ["O", "16b", 0.0449, 0.0978, 0.8914], ["O", "16b", 0.0559, 0.3108, 0.7567], ["O", "16b", 0.0702, 0.0226, 0.2277], ["O", "16b", 0.0687, 0.3167, 0.2577], ["O", "16b", 0.0984, 0.4641, 0.3672]], "relaxed_in": "r²SCAN", "starting_structure": "a measured one from the Crystallography Open Database"}, "ground_state": {"method": "r²SCAN", "program": "dft", "energy_above_hull_meV_per_atom": 0, "magnetic_order": "none"}, "notes_on_the_results": {"notes": ["The longitudinal e is largest in size along (x, y, z) = (0.83, 0.00, 0.56), at +0.27 C/m². Of that, −0.01 comes from the electrons with the atoms held, and +0.28 from the atoms' shifts.", "A plate's most nearly longitudinal thickness vibration has a coupling k² of up to 2.0%, with the plate's normal along (x, y, z) = (0.88, 0.00, 0.47). Along it, the static permittivity with the cell held is 4.5, and the stiffness against stretching is 86 GPa. A shear thickness vibration's k² is up to 6.1%, with the normal along a. Its motion is along (x, y, z) = (0.00, 0.00, 1.00), with an e of 0.26 C/m² in size and a stiffness at zero field of 27.6 GPa. The static permittivity along that normal is 4.3.", "In a film that its substrate holds in the plane, the transverse coefficient e₃₁,f, which is the charge on its faces for a stretch in the plane, is up to 0.34 C/m² in size, with the film's normal along (x, y, z) = (0.90, 0.00, 0.43). With that normal, e₃₁,f is −0.34 C/m² for a stretch along (x, y, z) = (−0.43, 0.00, 0.90), against −0.16 for one across that. Of the −0.34, +0.01 comes from the electrons with the atoms held, and −0.35 from the atoms' shifts. The harvesting figure e₃₁,f²/ε is up to 2.8 GPa, with the normal along (x, y, z) = (0.90, 0.00, 0.43), where the film's relative permittivity is 4.6.", "In size, the largest longitudinal d is 5.0 pC/N, along (x, y, z) = (0.82, 0.00, 0.57). The largest voltage coefficient g of a plate with electrodes on its faces, which is d over the free crystal's permittivity, both along its normal, is 116 mV m/N, along (x, y, z) = (0.84, 0.00, 0.54). The largest shear coefficient of any cut is 9.5 pC/N in size, with the field along a, and the shear in a plane that contains the field. The hydrostatic coefficient, which is the polarisation that an equal pressure on all sides gives, is 0.2 pC/N in size. For a field along the polar axis, in whichever sense gives the larger result, the least of the three principal strain coefficients is −3.1 pC/N.", "The remaining notes are on the crystal's structure and ground state.", "Learned potentials relaxed some other structures of this formula and put them higher, and DFT didn't calculate them, so one may still be lower."]}, "run_times": {"this_property": ["r²SCAN DFPT Γ-point phonons, permittivity and Born charges with their ground state (46 atoms, 24 k-points, further k-points of its own for the field's response): 98 s on 16 vCPUs (AMD EPYC).", "r²SCAN single point with Berry-phase polarisation, 7 runs (46 atoms, 4×4×4 k-mesh): 14 to 37 s each on 16 vCPUs, summing to 2.5 min.", "Together these used 67 vCPU-minutes."]}}